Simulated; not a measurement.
{"series": "Interstitial F at the interface, for amorphous HfO₂ between electrodes, by the electrode", "what_changes": "the electrode", "about": "These values are gathered from the members' own records, and the series may have further members that aren't given here. A pair of members is compared in the methods that have both. The methods disagree on it if two put it in opposite orders, each by more than any stated margin, and it's otherwise too close to tell if one is within that margin. Signs are counted likewise. A percentage is null where the mean size is within the margin. Agreement between methods doesn't show that they're right.", "quantities": [{"quantity": "the formation energy at the electrode's Fermi level, with atoms from their elements, in eV", "methods_and_checks": ["Plane-wave PAW DFT, with waves that fade out about a cutoff of 510 eV and end at 561, a shifted 2×2×1 k-mesh and 0.2 eV of Gaussian smearing, extrapolated to none. The meta-GGA r²SCAN relaxed all the atoms, and so did the screened hybrid HSE06 for a defect that was put over 3.5 Å into the oxide. The other values, with the meta-GGA LAK's and the GGA PBEsol's, are single points on r²SCAN's structures. Each functional's last run had a search for lower electronic states, and a free spin unless a note says otherwise. A hybrid gives the oxide the widest gap of these, and is the least suited to the metal. Against 10 measured barriers for electrons, in stacks with stoichiometric interfaces, HSE06 was 1.34 eV off on average (42% of their size), mostly too low. That failed our check, as it did no better between like cases than predicting no change. Against 8 measured barriers for electrons, in stacks with oxidised interfaces, HSE06 was 0.80 eV off on average (25% of their size), mostly too low. That failed our check, as it did no better between like cases than predicting no change. A defect's shift of the barrier had the measured sign in 9 of 9 cases in HSE06, as a median over sites, though 7 of those medians were under 0.1 eV. No formation energy or size of a shift was checked. The members also differ in their sites' own bonding. Each stack has its own density, of 6 to 11 × 10¹³ defects per cm², and no energy is corrected to a lone defect."], "members": [{"member": "Pt(111), 1.9 Å from the electrode's outer plane at interface 1", "note": "It's only metastable here: a relaxation in which the atom left this region gave a lower formation energy, of about −3.17 eV in r²SCAN. With a free spin HSE06 makes a false magnet of this electrode (0.46 μB on its average atom), so its values here have no spin. With a free spin LAK makes a false magnet of this electrode (0.43 μB on its average atom), so its values here have no spin. ", "HSE06": -2.27, "LAK": -2.62, "r²SCAN": -2.56, "PBEsol": -2.34}, {"member": "Ru(0001), 2.1 Å from the electrode's outer plane at interface 1", "note": "In r²SCAN the bonding also changed over 5 Å from the defect (O113–Hf160, Hf138–O143, Hf98–O143 and O113–Hf146), which is particular to this model, and the bands' shifts include that dipole. Atoms there moved by up to 1.3 Å, so in another cell the energy could differ by half an eV or more. The barrier's shift is this form's, and not the defect's in general. In r²SCAN another form, in which no atom has left its site, is 0.65 eV higher, and at this cell's density shifts it by +0.08 eV instead of −0.08. With a free spin HSE06 makes a false magnet of this electrode (0.26 μB on its average atom), so its values here have no spin. In LAK the spins of far atoms differ from the clean stack's, which adds noise to that energy. ", "HSE06": -4.52, "LAK": -4.67, "r²SCAN": -4.66, "PBEsol": -4.3}, {"member": "TiN(001) with 5.2 more O per nm², 2.5 Å from the electrode's outer plane at interface 1", "note": "In r²SCAN the bonding also changed over 5 Å from the defect (O152–Hf256, Hf159–O175, O183–Hf273 and O152–Hf218), which is particular to this model, and the bands' shifts include that dipole. In r²SCAN this glass's bands lie about 0.3 eV higher in its middle than near its faces, which a charged defect feels, and which the given edges average out. ", "HSE06": -2.37, "LAK": -2.76, "r²SCAN": -2.68, "PBEsol": -2.37}, {"member": "TiN(001), 1.7 Å from the electrode's outer plane at interface 1", "note": "In r²SCAN the bonding also changed over 5 Å from the defect (5 bonds), which is particular to this model, and the bands' shifts include that dipole. Atoms there moved by up to 0.9 Å, so in another cell the energy could differ by half an eV or more. ", "HSE06": -4.13, "LAK": -4.57, "r²SCAN": -4.4, "PBEsol": -3.91}, {"member": "Ti₃AlC(001), 1.7 Å from the electrode's outer plane at interface 1", "note": "In r²SCAN and PBEsol the oxide's inner atoms hold a little charge at the Fermi level, in the tails of the electrode's states or in states of their own. With a free spin HSE06 makes a false magnet of this electrode (0.10 μB on its average atom), which its values here include. In HSE06, LAK and r²SCAN the spins of far atoms differ from the clean stack's, which adds noise to that energy.", "HSE06": -4.33, "LAK": -4.55, "r²SCAN": -4.49, "PBEsol": -4.16}, {"member": "W(110) with 6.2 more O per nm², 2.2 Å from the electrode's outer plane at interface 1", "HSE06": -3.86, "LAK": -4.19, "r²SCAN": -4.18, "PBEsol": -3.92}], "agreement": {"margin": 0.05, "all methods": {"on_each_member's_sign": {"agree": 6, "disagree": 0}, "on_each_pair's_order": {"agree": 12, "disagree": 0, "too_close_to_tell": 3}}, "LAK against HSE06": {"on_each_member's_sign": {"agree": 6, "disagree": 0}, "on_each_pair's_order": {"agree": 14, "disagree": 0, "too_close_to_tell": 1}, "mean_difference": -0.313, "mean_absolute_difference_as_percent_of_the_mean_size": 8.8, "mean_absolute_difference_in_changes_between_members_as_percent_of_their_mean_size": 11.4}, "r²SCAN against HSE06": {"on_each_member's_sign": {"agree": 6, "disagree": 0}, "on_each_pair's_order": {"agree": 15, "disagree": 0}, "mean_difference": -0.248, "mean_absolute_difference_as_percent_of_the_mean_size": 6.9, "mean_absolute_difference_in_changes_between_members_as_percent_of_their_mean_size": 7.9}, "PBEsol against HSE06": {"on_each_member's_sign": {"agree": 6, "disagree": 0}, "on_each_pair's_order": {"agree": 13, "disagree": 0, "too_close_to_tell": 2}, "mean_difference": 0.08, "mean_absolute_difference_as_percent_of_the_mean_size": 3.4, "mean_absolute_difference_in_changes_between_members_as_percent_of_their_mean_size": 14.1}}}, {"quantity": "the shift of the electron barrier at the nearer interface, scaled in proportion to 10¹⁴ defects per cm², in eV", "methods_and_checks": ["Plane-wave PAW DFT, with waves that fade out about a cutoff of 510 eV and end at 561, a shifted 2×2×1 k-mesh and 0.2 eV of Gaussian smearing, extrapolated to none. The meta-GGA r²SCAN relaxed all the atoms, and so did the screened hybrid HSE06 for a defect that was put over 3.5 Å into the oxide. The other values, with the meta-GGA LAK's and the GGA PBEsol's, are single points on r²SCAN's structures. Each functional's last run had a search for lower electronic states, and a free spin unless a note says otherwise. A hybrid gives the oxide the widest gap of these, and is the least suited to the metal. Against 10 measured barriers for electrons, in stacks with stoichiometric interfaces, HSE06 was 1.34 eV off on average (42% of their size), mostly too low. That failed our check, as it did no better between like cases than predicting no change. Against 8 measured barriers for electrons, in stacks with oxidised interfaces, HSE06 was 0.80 eV off on average (25% of their size), mostly too low. That failed our check, as it did no better between like cases than predicting no change. A defect's shift of the barrier had the measured sign in 9 of 9 cases in HSE06, as a median over sites, though 7 of those medians were under 0.1 eV. No formation energy or size of a shift was checked. The members also differ in their sites' own bonding. Each stack has its own density, of 6 to 11 × 10¹³ defects per cm², and no energy is corrected to a lone defect."], "members": [{"member": "Pt(111), 1.9 Å from the electrode's outer plane at interface 1", "note": "It's only metastable here: a relaxation in which the atom left this region gave a lower formation energy, of about −3.17 eV in r²SCAN. With a free spin HSE06 makes a false magnet of this electrode (0.46 μB on its average atom), so its values here have no spin. With a free spin LAK makes a false magnet of this electrode (0.43 μB on its average atom), so its values here have no spin. ", "HSE06": 0.08, "LAK": 0.07, "r²SCAN": 0.06, "PBEsol": 0.06}, {"member": "Ru(0001), 2.1 Å from the electrode's outer plane at interface 1", "note": "In r²SCAN the bonding also changed over 5 Å from the defect (O113–Hf160, Hf138–O143, Hf98–O143 and O113–Hf146), which is particular to this model, and the bands' shifts include that dipole. Atoms there moved by up to 1.3 Å, so in another cell the energy could differ by half an eV or more. The barrier's shift is this form's, and not the defect's in general. In r²SCAN another form, in which no atom has left its site, is 0.65 eV higher, and at this cell's density shifts it by +0.08 eV instead of −0.08. With a free spin HSE06 makes a false magnet of this electrode (0.26 μB on its average atom), so its values here have no spin. In LAK the spins of far atoms differ from the clean stack's, which adds noise to that energy. ", "HSE06": -0.1, "LAK": -0.09, "r²SCAN": -0.08, "PBEsol": -0.08}, {"member": "TiN(001) with 5.2 more O per nm², 2.5 Å from the electrode's outer plane at interface 1", "note": "In r²SCAN the bonding also changed over 5 Å from the defect (O152–Hf256, Hf159–O175, O183–Hf273 and O152–Hf218), which is particular to this model, and the bands' shifts include that dipole. In r²SCAN this glass's bands lie about 0.3 eV higher in its middle than near its faces, which a charged defect feels, and which the given edges average out. ", "HSE06": 0.02, "LAK": 0.03, "r²SCAN": 0.03, "PBEsol": 0.03}, {"member": "TiN(001), 1.7 Å from the electrode's outer plane at interface 1", "note": "In r²SCAN the bonding also changed over 5 Å from the defect (5 bonds), which is particular to this model, and the bands' shifts include that dipole. Atoms there moved by up to 0.9 Å, so in another cell the energy could differ by half an eV or more. ", "HSE06": 0.29, "LAK": 0.29, "r²SCAN": 0.28, "PBEsol": 0.24}, {"member": "Ti₃AlC(001), 1.7 Å from the electrode's outer plane at interface 1", "note": "In r²SCAN and PBEsol the oxide's inner atoms hold a little charge at the Fermi level, in the tails of the electrode's states or in states of their own. With a free spin HSE06 makes a false magnet of this electrode (0.10 μB on its average atom), which its values here include. In HSE06, LAK and r²SCAN the spins of far atoms differ from the clean stack's, which adds noise to that energy.", "HSE06": -0.03, "LAK": -0.01, "r²SCAN": -0.01, "PBEsol": -0.01}, {"member": "W(110) with 6.2 more O per nm², 2.2 Å from the electrode's outer plane at interface 1", "HSE06": 0.0, "LAK": 0.01, "r²SCAN": 0.01, "PBEsol": 0.01}], "agreement": {"margin": 0.02, "all methods": {"on_each_member's_sign": {"agree": 3, "disagree": 0, "too_close_to_tell": 3}, "on_each_pair's_order": {"agree": 13, "disagree": 0, "too_close_to_tell": 2}}, "LAK against HSE06": {"on_each_member's_sign": {"agree": 3, "disagree": 0, "too_close_to_tell": 3}, "on_each_pair's_order": {"agree": 13, "disagree": 0, "too_close_to_tell": 2}, "mean_difference": 0.00667, "mean_absolute_difference_as_percent_of_the_mean_size": 11.5, "mean_absolute_difference_in_changes_between_members_as_percent_of_their_mean_size": 7.8}, "r²SCAN against HSE06": {"on_each_member's_sign": {"agree": 3, "disagree": 0, "too_close_to_tell": 3}, "on_each_pair's_order": {"agree": 13, "disagree": 0, "too_close_to_tell": 2}, "mean_difference": 0.005, "mean_absolute_difference_as_percent_of_the_mean_size": 17.3, "mean_absolute_difference_in_changes_between_members_as_percent_of_their_mean_size": 12.6}, "PBEsol against HSE06": {"on_each_member's_sign": {"agree": 3, "disagree": 0, "too_close_to_tell": 3}, "on_each_pair's_order": {"agree": 13, "disagree": 0, "too_close_to_tell": 2}, "mean_difference": -0.00167, "mean_absolute_difference_as_percent_of_the_mean_size": 25.0, "mean_absolute_difference_in_changes_between_members_as_percent_of_their_mean_size": 20.4}}}]}